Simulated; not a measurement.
{"formula": "LaNiAuSn2", "space_group": "P4/nmm", "property": "Mössbauer parameters", "of": {"nucleus": "197Au"}, "method": {"name": "r²SCAN", "program": "dft", "known_error": "Those of linear gold(I) were 11 to 38% too small, and those of square-planar gold(III) up to 1.9 mm/s off, most of all where the measured one is near zero."}, "notes": ["Spin–orbit coupling is left out, which can move the gradients at and beside Au and Sn. In our tests it moved some heavy elements' by next to nothing, and Bi's in Bi₂Se₃ by over half."], "values": {"sites": {"Au": {"isomer_shift_mm_per_s": null, "quadrupole_splitting_mm_per_s": -1.49, "Vzz_1e21_V_per_m2": -14.1, "asymmetry": 0, "Vzz_axis": "along c"}}}, "structure": {"origin_choice": 2, "cell": {"a": 4.585, "c": 10.452}, "sites": [["La", "2c", 0.25, 0.25, 0.2518], ["Ni", "2c", 0.25, 0.25, 0.6109], ["Au", "2a", 0.75, 0.25, 0], ["Sn", "2b", 0.75, 0.25, 0.5], ["Sn", "2c", 0.25, 0.25, 0.8479]], "relaxed_in": "r²SCAN", "starting_structure": "a calculated one from the Open Quantum Materials Database"}, "ground_state": {"method": "r²SCAN", "program": "dft", "energy_above_hull_meV_per_atom": 0, "magnetic_order": "none"}, "notes_on_the_results": {"notes": ["The parameters are for atoms at rest. Velocities are for the γ ray of 77.3 keV. The splitting has the sign of eQVzz, for the ground level's tabulated quadrupole moment Q of +547 mb (Stone, IAEA, INDC(NDS)-0833, 2021).", "At Au the isomer shift comes out as +2.39 mm/s.", "By Löwdin's projections in the DFT code, Au's d orbitals hold 9.65 electrons, and dxy + dx²−y² − (dxz + dyz)/2 − dz² is +0.04, with z along the axis of Vzz. These counts move charge from anions to cations, so they compare only between sites with like neighbours, and to about 0.03 electron. A positive imbalance makes Vzz more positive, but uneven p orbitals, which aren't counted, often outweigh it.", "The isomer shift is against a source in Pt, from the density at the nucleus by a straight line that is fitted to the measured shifts of 12 sites. It misses those by nearly a fifth of their range, so the shift isn't given as a value."]}, "run_times": {"this_property": ["r²SCAN single point with electric field gradients (10 atoms, 1,800 k-points): 3.1 min on 4 vCPUs (Intel Xeon).", "r²SCAN single point with electric field gradients on a coarser k-mesh as a check (10 atoms, 800 k-points): 62 s on 4 vCPUs (Intel Xeon).", "r²SCAN single point (10 atoms, 384 k-points): 31 s on 4 vCPUs (AMD EPYC).", "Together these used 18 vCPU-minutes."]}}